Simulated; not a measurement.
{"formula": "CaSn3Se4", "space_group": "Cmmm", "property": "electric field gradients and quadrupole couplings", "method": {"name": "r²SCAN+rVV10", "program": "dft", "known_error": "These runs use's own PAW data, which differ from the ground state's."}, "notes": ["The gradients are for atoms at rest. Vzz is the tensor's principal value of largest size. A coupling is the size of eQVzz/h, for the isotope's tabulated quadrupole moment Q (Stone, IAEA, INDC(NDS)-0833, 2021). A site's number counts its element's sites in the structure's order.", "Spin–orbit coupling is left out, which can move the gradients at and beside Sn. In our tests it moved some heavy elements' by next to nothing, and Bi's in Bi₂Se₃ by over half.", "The remaining notes are on the crystal's structure and ground state.", "The ground state's two gaps alone don't show whether spin–orbit coupling has inverted the bands."], "caution": "Some of these results are doubtful; see the notes after them.", "values": {"sites": {"Ca": {"Vzz_1e21_V_per_m2": -0.08, "asymmetry": 0.07, "Vzz_axis": "along c", "isotope": "43Ca", "quadrupole_coupling_size_MHz": 0.082, "highest_NQR_line_MHz": 0.018}, "Sn1": {"Vzz_1e21_V_per_m2": -0.26, "asymmetry": 0.96}, "Sn2": {"Vzz_1e21_V_per_m2": 0.79, "asymmetry": 0.46}, "Se1": {"Vzz_1e21_V_per_m2": 8.61, "asymmetry": 0.22}, "Se2": {"Vzz_1e21_V_per_m2": -8.79, "asymmetry": 0.03}}}, "structure": {"cell": {"a": 8.484, "b": 11.98, "c": 4.227}, "sites": [["Ca", "2a", 0, 0, 0], ["Sn", "2b", 0.5, 0, 0], ["Sn", "4f", 0.25, 0.25, 0.5], ["Se", "4h", 0.2448, 0, 0.5], ["Se", "4i", 0, 0.2474, 0]], "relaxed_in": "r²SCAN+rVV10", "starting_structure": "a calculated one from the Alexandria database"}, "ground_state": {"method": "r²SCAN+rVV10", "program": "dft", "energy_above_hull_meV_per_atom": 58, "magnetic_order": "none"}, "notes_on_the_results": {"notes": ["At Sn1, Sn2, Se1 and Se2, a coarser mesh of k-points may change the gradient by up to a quarter, or by 0.04 × 10²¹ V/m² where it is small.", "Where the asymmetry is near 1, Vzz's sign and axis say little.", "The remaining notes are on the crystal's structure and ground state.", "The ground state's bands, in r²SCAN+rVV10, touch or overlap only slightly, and that functional can close a real gap."]}, "run_times": {"this_property": ["r²SCAN+rVV10 single point with electric field gradients (8 atoms, 1,920 k-points): 3.3 min on 4 vCPUs (Intel Xeon).", "r²SCAN+rVV10 single point with electric field gradients on a coarser k-mesh as a check (8 atoms, 864 k-points): 72 s on 4 vCPUs (Intel Xeon).", "Together these used 18 vCPU-minutes."]}}